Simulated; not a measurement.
{"formula": "MgCoGe", "space_group": "Pnma", "property": "plasma frequency and Fermi velocity", "method": {"name": "r²SCAN", "program": "The DFT code and BoltzTraP2 26.3.1", "known_error": "In our tests on 28 metals, its plasma frequencies missed the measured ones by 13% in the median and were mostly too high, most of all in the magnets Fe and FeSn, at 1.7 and 2.6 times the measured."}, "notes": ["BoltzTraP2 interpolated the bands from 1315 irreducible k-points. The sums over the Fermi surface are at 300 K, without spin–orbit coupling, averaged over magnetic domains. The plasma frequency is Drude's, unscreened. All electrons are taken to have one mean free path λ, which isn't calculated. Correlations that make electrons heavier are left out.", "These are the figures of the magnetic order that is given, and can change much with that order.", "The remaining notes are on the crystal's structure and ground state.", "r²SCAN puts the magnetic metals Cr, Fe and Co too low in energy beside many of their compounds, so one that has been made can seem unstable, most of all where that element is among its competing phases.", "r²SCAN can give a metal moments that are too large, or that the real one lacks, and can choose the wrong order."], "caution": "The crystal's structure or ground state is in some doubt; see the notes after the results.", "values": {"plasma_frequency_eV": 1.62, "rms_fermi_velocity_1e5_m_per_s": 2.06, "resistivity_times_mean_free_path_1e-16_ohm_m2": 41.7, "lowest_plasma_frequency_eV": 1.45, "highest_plasma_frequency_eV": 1.76, "resistivity_times_mean_free_path_along_best_axis_1e-16_ohm_m2": 38.2, "resistivity_times_mean_free_path_along_worst_axis_1e-16_ohm_m2": 50.4}, "structure": {"cell": {"a": 6.536, "b": 3.974, "c": 6.825}, "sites": [["Mg", "4c", 0.0019, 0.25, 0.1802], ["Co", "4c", 0.3561, 0.25, 0.9514], ["Ge", "4c", 0.2088, 0.25, 0.625]], "relaxed_in": "r²SCAN", "starting_structure": "a calculated one from the Open Quantum Materials Database"}, "ground_state": {"method": "r²SCAN", "program": "dft", "energy_above_hull_meV_per_atom": 16, "magnetic_order": "antiferromagnetic"}, "notes_on_the_results": {"notes": ["The plasma frequency is 1.76 eV along b, 1.64 along a and 1.45 along c, with a root mean square of 1.62. On their own k-mesh, these sums have 0.35 states per eV and atom at the Fermi level.", "The resistivity times λ is 38.2 × 10⁻¹⁶ Ω m² along b, 38.6 along a and 50.4 along c, with a harmonic mean of 41.7.", "The remaining notes are on the crystal's structure and ground state.", "The crystal lies 16 meV per atom above another structure of this formula, one from the Materials Project in space group P4/nmm.", "In its magnetic order, a distortion strains the crystal by up to 0.2%, which is averaged out in the structure that is given."]}, "run_times": {"this_property": ["r²SCAN single point with band energies, 11 runs (24 atoms, 256 k-points, spin-polarised): from 78 s (bands at 241 k-points) to 3.4 min (bands at 329 k-points) on 16 vCPUs, summing to 26 min.", "BoltzTraP2, band interpolation and Boltzmann transport, 4 runs (24 atoms): from 5 s (16 bands, 70 irreducible k-points) to 16 s (18 bands, 1,315 irreducible k-points) on 4 vCPUs (AMD EPYC), summing to 33 s.", "Together these used 6.8 vCPU-hours."]}}